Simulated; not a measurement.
{"formula": "La2PdAu3Ge4", "space_group": "P-4m2", "property": "Mössbauer parameters", "of": {"nucleus": "197Au"}, "method": {"name": "r²SCAN", "program": "dft", "known_error": "Those of linear gold(I) were 11 to 38% too small, and those of square-planar gold(III) up to 1.9 mm/s off, most of all where the measured one is near zero."}, "notes": ["Spin–orbit coupling is left out, which can move the gradients at and beside Au. In our tests it moved some heavy elements' by next to nothing, and Bi's in Bi₂Se₃ by over half.", "The line was fitted to shifts from −1.47 to +2.45 mm/s, so one outside that range may be further off."], "structure": {"cell": {"a": 4.445, "c": 10.468}, "sites": [["La", "2g", 0, 0.5, 0.2443], ["Pd", "1a", 0, 0, 0], ["Au", "1b", 0.5, 0.5, 0], ["Au", "2g", 0, 0.5, 0.6312], ["Ge", "1c", 0.5, 0.5, 0.5], ["Ge", "1d", 0, 0, 0.5], ["Ge", "2g", 0, 0.5, 0.8728]], "relaxed_in": "r²SCAN", "starting_structure": "a calculated one from the Alexandria database"}, "values": {"sites": {"Au1": {"isomer_shift_mm_per_s": null, "quadrupole_splitting_mm_per_s": -0.84, "Vzz_1e21_V_per_m2": -7.96, "asymmetry": 0, "Vzz_axis": "along c"}, "Au2": {"isomer_shift_mm_per_s": null, "quadrupole_splitting_mm_per_s": -0.42, "Vzz_1e21_V_per_m2": -3.96, "asymmetry": 0.1, "Vzz_axis": "along c (towards a neighbouring Ge)"}}}, "ground_state": {"method": "r²SCAN", "program": "dft", "energy_above_hull_meV_per_atom": 18, "magnetic_order": "none"}, "notes_on_the_results": {"notes": ["The parameters are for atoms at rest. Velocities are for the γ ray of 77.3 keV. The splitting has the sign of eQVzz, for the ground level's tabulated quadrupole moment Q of +547 mb (Stone, IAEA, INDC(NDS)-0833, 2021). A site's number counts its element's sites in the structure's order.", "At Au1 the isomer shift comes out as +2.56 mm/s.", "At Au2 the isomer shift comes out as +3.64 mm/s.", "By Löwdin's projections in the DFT code, Au1's d orbitals hold 9.56 electrons, and dxy + dx²−y² − (dxz + dyz)/2 − dz² is +0.02, with z along the axis of Vzz; Au2's d orbitals hold 9.51 electrons, and dxy + dx²−y² − (dxz + dyz)/2 − dz² is 0.00, with z along the axis of Vzz. These counts move charge from anions to cations, so they compare only between sites with like neighbours, and to about 0.03 electron. A positive imbalance makes Vzz more positive, but uneven p orbitals, which aren't counted, often outweigh it.", "The isomer shift is against a source in Pt, from the density at the nucleus by a straight line that is fitted to the measured shifts of 12 sites. It misses those by nearly a fifth of their range, so the shift isn't given as a value."]}, "run_times": {"this_property": ["r²SCAN single point with electric field gradients (10 atoms, 1,960 k-points): 3.6 min on 4 vCPUs (Intel Xeon).", "r²SCAN single point with electric field gradients on a coarser k-mesh as a check (10 atoms, 968 k-points): 98 s on 4 vCPUs (Intel Xeon).", "r²SCAN single point (10 atoms, 432 k-points): 33 s on 4 vCPUs (AMD EPYC).", "Together these used 23 vCPU-minutes."]}}